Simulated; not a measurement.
{"formula": "LaCuGa6", "space_group": "P4/mmm", "property": "electric field gradients and quadrupole couplings", "method": {"name": "r²SCAN", "program": "dft", "known_error": "In our tests on 74 crystals, 83 quadrupole couplings of various elements lay typically 10% from the measured ones, and within 25% four times in five, though small ones can be far off."}, "notes": ["The gradients are for atoms at rest. Vzz is the tensor's principal value of largest size. A coupling is the size of eQVzz/h, for the isotope's tabulated quadrupole moment Q (Stone, IAEA, INDC(NDS)-0833, 2021). A site's number counts its element's sites in the structure's order."], "caution": "Some of these results are doubtful; see the notes after them.", "structure": {"cell": {"a": 4.406, "c": 7.636}, "sites": [["La", "1a", 0, 0, 0], ["Cu", "1b", 0, 0, 0.5], ["Ga", "2h", 0.5, 0.5, 0.1589], ["Ga", "4i", 0, 0.5, 0.3328]], "relaxed_in": "r²SCAN", "starting_structure": "a calculated one from the Alexandria database"}, "values": {"sites": {"La": {"Vzz_1e21_V_per_m2": 1.34, "asymmetry": 0.0, "isotope": "139La", "quadrupole_coupling_size_MHz": 6.68, "highest_NQR_line_MHz": 1.43}, "Cu": {"Vzz_1e21_V_per_m2": 0.75, "asymmetry": 0.0, "Vzz_axis": "along c", "isotope": "63Cu", "quadrupole_coupling_size_MHz": 3.97, "highest_NQR_line_MHz": 1.98}, "Ga1": {"Vzz_1e21_V_per_m2": -1.82, "asymmetry": 0.0, "isotope": "69Ga", "quadrupole_coupling_size_MHz": 7.53, "highest_NQR_line_MHz": 3.77}, "Ga2": {"Vzz_1e21_V_per_m2": -5.31, "asymmetry": 0.88, "isotope": "69Ga", "quadrupole_coupling_size_MHz": 22.0, "highest_NQR_line_MHz": 12.3}}}, "ground_state": {"method": "r²SCAN", "program": "dft", "energy_above_hull_meV_per_atom": 0, "magnetic_order": "none"}, "notes_on_the_results": {"notes": ["At Cu, a coarser mesh of k-points changes the gradient by 6%.", "By Löwdin's projections, Cu's d orbitals hold 9.68 electrons, and dxy + dx²−y² − (dxz + dyz)/2 − dz² is −0.01, with z along the axis of Vzz. These counts move charge from anions to cations, so they compare only between sites with like neighbours, and to about 0.03 electron. A positive imbalance makes Vzz more positive, but uneven p orbitals, which aren't counted, often outweigh it.", "At La, Ga1 and Ga2, a coarser mesh of k-points may change the gradient by up to a quarter, or by 0.04 × 10²¹ V/m² where it is small.", "Where the asymmetry is near 1, Vzz's sign and axis say little."]}, "run_times": {"this_property": ["r²SCAN single point with electric field gradients (8 atoms, 2,700 k-points): 17 s on 16 vCPUs (AMD EPYC).", "r²SCAN single point with electric field gradients (8 atoms, 1,200 k-points): 27 s on 4 vCPUs (AMD EPYC).", "r²SCAN single point (8 atoms, 576 k-points): 26 s on 4 vCPUs (AMD EPYC).", "Together these used 8.1 vCPU-minutes."]}}